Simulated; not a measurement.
{"formula": "Li2GeF6", "space_group": "P4_2/mnm", "property": "point defect", "of": {"defect": "Sb on Ge's site"}, "method": {"name": "HSE06 supercell at one k-point, with the atoms held where r²SCAN left them after a search in PBEsol, and corrected for its size", "program": "VASP 6.6.1, with our DFT code for the band gap and the permittivities, and pydefect 0.10.1 for the correction"}, "notes": ["Charges from +1 to −1 were calculated, in a supercell of 90 atoms whose images lie 9.9 Å apart. There, at one mean-value k-point, away from Γ, VASP relaxed ten defect structures with PBEsol, and then, with r²SCAN, the best at each charge that the defect held. A relaxation stops, often at its first step in the second functional, once it is predicted to gain under 4 meV more in the first or 8 meV in the second, and that gain is counted. One that runs out of steps may have up to 50 meV left. The size correction (after Kumagai and Oba) uses a static permittivity of 5.6 to 6.3 by axis.", "Only the nearest neighbours are listed, so longer bonds may be left out.", "The remaining notes are on the crystal's structure and ground state.", "The gap of a halide in r²SCAN is typically 25 to 35% too narrow, by our tests."], "caution": "Some of these results are doubtful; see the notes after them.", "values": {"host_band_gap_eV": 8.81, "stable_charges": [1, 0, -1], "transition_levels": [{"charges": "+1/0", "above_valence_band_eV": 5.51, "below_conduction_band_eV": 3.3}, {"charges": "0/-1", "above_valence_band_eV": 5.71, "below_conduction_band_eV": 3.1}]}, "structure": {"cell": {"a": 4.558, "c": 8.756}, "sites": [["Li", "4e", 0, 0, 0.3384], ["Ge", "2a", 0, 0, 0], ["F", "4f", 0.2805, 0.2805, 0], ["F", "8j", 0.3096, 0.3096, 0.3493]], "relaxed_in": "r²SCAN", "starting_structure": "a calculated one from the Materials Project"}, "ground_state": {"method": "r²SCAN", "program": "our DFT code", "energy_above_hull_meV_per_atom": 0, "magnetic_order": "none"}, "notes_on_the_results": {"notes": ["VASP then ran HSE06 on three of the defect's structures and on the perfect cell, with the atoms held. Those are the states that were stable in r²SCAN or might become so, and the hybrid hasn't tested any other charge. The valence-band top is the perfect cell's highest level, moved by r²SCAN's step from its k-point to the true top, and the gap of 8.8 eV is HSE06's by our DFT code.", "As the Fermi level rises through the gap, the defect's charge goes from +1 to 0, then −1. (+1/0) lies 5.51 eV above the valence-band top and 3.30 eV below the conduction-band bottom. (0/−1) lies 5.71 eV above the valence-band top and 3.10 eV below the conduction-band bottom.", "Counting from the valence-band top, the study from r²SCAN's energies, in the same gap, has (+1/0) at 5.41 eV; (0/−1) at 5.74 eV.", "At a charge of +1, it has 6 F at 1.89 Å, where Ge had 6 F at 1.80 Å. At a charge of 0, with one unpaired electron and 37% of the atoms' spin on one Sb, it has 6 F at 2.02 Å, where Ge had 6 F at 1.80 Å. At a charge of −1, it has 6 F at 2.15 to 2.20 Å, where Ge had 6 F at 1.80 Å.", "The charge 0 is stable by only 0.10 eV, which is within this method's error, so it may not be stable at all. HSE06 often makes so wide a gap too narrow, by a few tenths of an eV or, in the widest, by over 2 eV, so levels may lie further from one edge or both than is given, and one just inside the true gap may be missed."], "on_the_method": {"known_error": "Twenty donors' levels were 0.13 eV from measured ones on average, but the eight deeper than 0.1 eV were 0.3 off and the worst 1.2."}}, "run_times": {"this_property": ["Our DFT code, r²SCAN single point (18 atoms, 75 k-points): 6 s on 4 vCPUs (AMD EPYC).", "Our DFT code, HSE06 single point with band energies (18 atoms, 32 k-points, bands at 1 k-point): 19 s on 16 vCPUs (Intel Xeon).", "Our DFT code, r²SCAN single point with band energies (18 atoms, 128 k-points, bands at 4 k-points): 16 s on 4 vCPUs (Intel Xeon).", "Our DFT code, r²SCAN DFPT Γ-point phonons, permittivity and Born charges with their ground state (18 atoms, 75 k-points, further k-points of its own for the field's response): 36 s on 16 vCPUs (AMD EPYC).", "pydefect, finite-size charge corrections, 11 runs: 2 s each on 4 vCPUs, summing to 22 s.", "Its runs, timed or not, include those on the perfect crystal, and the semilocal search for the defect's structures."]}}